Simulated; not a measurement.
{"material": "amorphous Sn₀.₈Si₀.₂O₂ on GaN", "family": "amorphous insulators on GaN and silicon carbide", "design": {"channel": "GaN", "host": "Sn", "guest": "Si", "share": 0.2, "nitrogen": 0}, "what": "one periodic stack of amorphous Sn₀.₈Si₀.₂O₂ and GaN(0001), with two interfaces", "formula": "Ga120Sn32H18N120O89Si8", "method": "Quenched from the melt with the learned potential PET-MAD, and partly relaxed in r²SCAN with the channel's inner planes held. The barriers use this stack's line-up, HSE06 edges for the channel, and dielectric-dependent PBE0 edges for the vibrating glass. The channel is two mirrored halves, whose backs are capped with hydrogen and face each other across a gap.", "check_against_measurements": {"summary": "Barriers for holes were compared with 18 photoemission values from three groups, mostly of simple oxides on GaN. A change of insulator within one group's values was 0.63 eV off, against 1.03 eV for predicting no change, but among the metal oxides alone it was hardly better than predicting no change. Barriers for electrons failed the same check (1.6 eV off, no better than no change), and oxynitrides, the interface's own dipole and the other properties are unchecked.", "properties": {"barrier for holes": {"bar": "missed, with an error in a change of 0.63 eV, where 0.5 was allowed and predicting no change gives 1.03", "least_change_taken_as_resolved": "0.65 eV"}}, "failed": {"barrier for electrons": "an error in a change of 1.63 eV, against a bar of 0.50 and 1.60 for predicting no change"}}, "known_limit": "Against 12 measured cases on GaN and SiC, ten of this method's conduction edges were within about 0.8 eV, as often high as low. MgO's was about 3 eV too low, and that of an oxide of Al and Ti 1.5 eV too high. So a change in the barrier for electrons between insulators was no better than predicting none.", "caveats": ["By our own rule, a cell is partly crystallised if its cations' strongest Bragg peak is over half a perfect crystal's. Glassy ones have 0.15 to 0.4 of it, and some lie between.", "The hybrid's gaps of these glasses can miss those of real films by about 2 eV either way. Silica's is 9.9 eV against a measured 8.9 (Afanas'ev and Stesmans, 2000), and MgO's barriers on GaN are 2.3 eV for holes and 0.1 for electrons, against a measured 1.2 and 2.8 (Supardan and colleagues, 2019)."], "quench_ps": 13.8, "partly_crystallised": false, "strongest_bragg_peak_of_the_cations": 0.213, "barriers_ev": {"electrons": 0.001, "holes": 0.908}, "r2scan_gap_at_one_k_point_ev": 1.089, "largest_force_left_ev_angstrom": 0.052, "structure_from_learned_potential": {"lattice_angstrom": [[9.567, 5.524, 0.0], [-9.567, 5.524, 0.0], [0.0, 0.0, 48.589]], "sites_fractional": [["Ga", 0.007, 0.5077, 0.5771], ["Ga", 0.1736, 0.8424, 0.5768], ["Ga", 0.9986, 0.0037, 0.5766], ["Ga", 0.1754, 0.3364, 0.5787], ["Ga", 0.3388, 0.671, 0.5772], ["Ga", 0.3365, 0.1713, 0.5761], ["Ga", 0.5074, 0.5087, 0.5776], ["Ga", 0.6684, 0.8373, 0.5746], ["Ga", 0.5003, 0.0025, 0.5773], ["Ga", 0.6718, 0.3385, 0.5796], ["Ga", 0.8368, 0.6703, 0.5784], ["Ga", 0.8345, 0.1711, 0.5763], ["N", 0.1732, 0.6731, 0.5641], ["N", 0.3368, 0.0065, 0.5632], ["N", 0.1668, 0.1692, 0.564], ["N", 0.3381, 0.5035, 0.5644], ["N", 0.5009, 0.8359, 0.5634], ["N", 0.5078, 0.341, 0.5651], ["N", 0.6737, 0.6726, 0.5636], ["N", 0.8333, 0.0056, 0.5625], ["N", 0.6686, 0.1728, 0.5648], ["N", 0.8372, 0.5027, 0.5648], ["N", 0.0025, 0.8372, 0.5648], ["N", 0.0067, 0.3378, 0.5658], ["Ga", 0.1677, 0.6676, 0.524], ["Ga", 0.3336, 0.0007, 0.5236], ["Ga", 0.1664, 0.1671, 0.524], ["Ga", 0.334, 0.5003, 0.5242], ["Ga", 0.4996, 0.8335, 0.5236], ["Ga", 0.5019, 0.3348, 0.5245], ["Ga", 0.6679, 0.6671, 0.5238], ["Ga", 0.8334, 0.0008, 0.5232], ["Ga", 0.6666, 0.1678, 0.5244], ["Ga", 0.8333, 0.5, 0.5245], ["Ga", 1.0, 0.8334, 0.5244], ["Ga", 0.0015, 0.334, 0.5246], ["N", 0.0, 0.5, 0.5108], ["N", 0.1667, 0.8333, 0.5108], ["N", 0.0, 0.0, 0.5108], ["N", 0.1667, 0.3333, 0.5108], ["N", 0.3333, 0.6667, 0.5108], ["N", 0.3333, 0.1667, 0.5108], ["N", 0.5, 0.5, 0.5108], ["N", 0.6667, 0.8333, 0.5108], ["N", 0.5, 0.0, 0.5108], ["N", 0.6667, 0.3333, 0.5108], ["N", 0.8333, 0.6667, 0.5108], ["N", 0.8333, 0.1667, 0.5108], ["Ga", 0.0, 0.5, 0.4705], ["Ga", 0.1667, 0.8333, 0.4705], ["Ga", 0.0, 0.0, 0.4705], ["Ga", 0.1667, 0.3333, 0.4705], ["Ga", 0.3333, 0.6667, 0.4705], ["Ga", 0.3333, 0.1667, 0.4705], ["Ga", 0.5, 0.5, 0.4705], ["Ga", 0.6667, 0.8333, 0.4705], ["Ga", 0.5, 0.0, 0.4705], ["Ga", 0.6667, 0.3333, 0.4705], ["Ga", 0.8333, 0.6667, 0.4705], ["Ga", 0.8333, 0.1667, 0.4705], ["N", 0.1667, 0.6667, 0.4574], ["N", 0.3333, 1.0, 0.4574], ["N", 0.1667, 0.1667, 0.4574], ["N", 0.3333, 0.5, 0.4574], ["N", 0.5, 0.8333, 0.4574], ["N", 0.5, 0.3333, 0.4574], ["N", 0.6667, 0.6667, 0.4574], ["N", 0.8333, 1.0, 0.4574], ["N", 0.6667, 0.1667, 0.4574], ["N", 0.8333, 0.5, 0.4574], ["N", 0.0, 0.8333, 0.4574], ["N", 1.0, 0.3333, 0.4574], ["Ga", 0.1667, 0.6667, 0.4171], ["Ga", 0.3333, 1.0, 0.4171], ["Ga", 0.1667, 0.1667, 0.4171], ["Ga", 0.3333, 0.5, 0.4171], ["Ga", 0.5, 0.8333, 0.4171], ["Ga", 0.5, 0.3333, 0.4171], ["Ga", 0.6667, 0.6667, 0.4171], ["Ga", 0.8333, 1.0, 0.4171], ["Ga", 0.6667, 0.1667, 0.4171], ["Ga", 0.8333, 0.5, 0.4171], ["Ga", 0.0, 0.8333, 0.4171], ["Ga", 1.0, 0.3333, 0.4171], ["N", 0.0, 0.5, 0.4039], ["N", 0.1667, 0.8333, 0.4039], ["N", 0.0, 0.0, 0.4039], ["N", 0.1667, 0.3333, 0.4039], ["N", 0.3333, 0.6667, 0.4039], ["N", 0.3333, 0.1667, 0.4039], ["N", 0.5, 0.5, 0.4039], ["N", 0.6667, 0.8333, 0.4039], ["N", 0.5, 0.0, 0.4039], ["N", 0.6667, 0.3333, 0.4039], ["N", 0.8333, 0.6667, 0.4039], ["N", 0.8333, 0.1667, 0.4039], ["Ga", 0.0, 0.5, 0.3636], ["Ga", 0.1667, 0.8333, 0.3636], ["Ga", 0.0, 0.0, 0.3636], ["Ga", 0.1667, 0.3333, 0.3636], ["Ga", 0.3333, 0.6667, 0.3636], ["Ga", 0.3333, 0.1667, 0.3636], ["Ga", 0.5, 0.5, 0.3636], ["Ga", 0.6667, 0.8333, 0.3636], ["Ga", 0.5, 0.0, 0.3636], ["Ga", 0.6667, 0.3333, 0.3636], ["Ga", 0.8333, 0.6667, 0.3636], ["Ga", 0.8333, 0.1667, 0.3636], ["N", 0.1667, 0.6667, 0.3505], ["N", 0.3333, 1.0, 0.3505], ["N", 0.1667, 0.1667, 0.3505], ["N", 0.3333, 0.5, 0.3505], ["N", 0.5, 0.8333, 0.3505], ["N", 0.5, 0.3333, 0.3505], ["N", 0.6667, 0.6667, 0.3505], ["N", 0.8333, 1.0, 0.3505], ["N", 0.6667, 0.1667, 0.3505], ["N", 0.8333, 0.5, 0.3505], ["N", 0.0, 0.8333, 0.3505], ["N", 1.0, 0.3333, 0.3505], ["H", 0.3333, 1.0, 0.3295], ["H", 0.1667, 0.1667, 0.3295], ["H", 0.3333, 0.5, 0.3295], ["H", 0.5, 0.8333, 0.3295], ["H", 0.6667, 0.6667, 0.3295], ["H", 0.6667, 0.1667, 0.3295], ["H", 0.8333, 0.5, 0.3295], ["H", 0.0, 0.8333, 0.3295], ["H", 1.0, 0.3333, 0.3295], ["Ga", 0.0036, 0.4991, 0.9996], ["Ga", 0.1659, 0.8315, 0.0004], ["Ga", 0.9983, 0.9943, 0.9996], ["Ga", 0.1647, 0.3283, 0.0026], ["Ga", 0.3379, 0.6649, 0.0002], ["Ga", 0.3316, 0.1616, 0.9981], ["Ga", 0.4993, 0.494, 0.9995], ["Ga", 0.6646, 0.8279, 0.0002], ["Ga", 0.5027, 0.0008, 0.9976], ["Ga", 0.6682, 0.3291, 0.9989], ["Ga", 0.8292, 0.6582, 0.0008], ["Ga", 0.8313, 0.1632, 0.9991], ["N", 0.1684, 0.6654, 0.0129], ["N", 0.3333, 0.9981, 0.0123], ["N", 0.1657, 0.1606, 0.0134], ["N", 0.3341, 0.4958, 0.0133], ["N", 0.5004, 0.8344, 0.013], ["N", 0.4995, 0.3263, 0.0124], ["N", 0.6627, 0.6589, 0.0141], ["N", 0.8341, 0.9991, 0.0127], ["N", 0.6682, 0.1652, 0.0131], ["N", 0.8354, 0.4942, 0.0129], ["N", 0.9973, 0.8269, 0.0134], ["N", 0.9979, 0.3305, 0.0132], ["Ga", 0.1669, 0.6666, 0.0531], ["Ga", 0.3341, 0.0004, 0.0526], ["Ga", 0.1668, 0.165, 0.0533], ["Ga", 0.3344, 0.5001, 0.0535], ["Ga", 0.5004, 0.8344, 0.0529], ["Ga", 0.4999, 0.332, 0.0527], ["Ga", 0.6659, 0.6655, 0.0535], ["Ga", 0.8336, 0.0002, 0.0529], ["Ga", 0.6667, 0.1664, 0.0529], ["Ga", 0.8335, 0.4989, 0.0531], ["Ga", 0.9997, 0.8325, 0.0533], ["Ga", 0.9989, 0.3328, 0.0534], ["N", 0.0, 0.5, 0.0666], ["N", 0.1667, 0.8333, 0.0666], ["N", 0.0, 0.0, 0.0666], ["N", 0.1667, 0.3333, 0.0666], ["N", 0.3333, 0.6667, 0.0666], ["N", 0.3333, 0.1667, 0.0666], ["N", 0.5, 0.5, 0.0666], ["N", 0.6667, 0.8333, 0.0666], ["N", 0.5, 0.0, 0.0666], ["N", 0.6667, 0.3333, 0.0666], ["N", 0.8333, 0.6667, 0.0666], ["N", 0.8333, 0.1667, 0.0666], ["Ga", 0.0, 0.5, 0.1069], ["Ga", 0.1667, 0.8333, 0.1069], ["Ga", 0.0, 0.0, 0.1069], ["Ga", 0.1667, 0.3333, 0.1069], ["Ga", 0.3333, 0.6667, 0.1069], ["Ga", 0.3333, 0.1667, 0.1069], ["Ga", 0.5, 0.5, 0.1069], ["Ga", 0.6667, 0.8333, 0.1069], ["Ga", 0.5, 0.0, 0.1069], ["Ga", 0.6667, 0.3333, 0.1069], ["Ga", 0.8333, 0.6667, 0.1069], ["Ga", 0.8333, 0.1667, 0.1069], ["N", 0.1667, 0.6667, 0.1201], ["N", 0.3333, 1.0, 0.1201], ["N", 0.1667, 0.1667, 0.1201], ["N", 0.3333, 0.5, 0.1201], ["N", 0.5, 0.8333, 0.1201], ["N", 0.5, 0.3333, 0.1201], ["N", 0.6667, 0.6667, 0.1201], ["N", 0.8333, 1.0, 0.1201], ["N", 0.6667, 0.1667, 0.1201], ["N", 0.8333, 0.5, 0.1201], ["N", 0.0, 0.8333, 0.1201], ["N", 1.0, 0.3333, 0.1201], ["Ga", 0.1667, 0.6667, 0.1604], ["Ga", 0.3333, 1.0, 0.1604], ["Ga", 0.1667, 0.1667, 0.1604], ["Ga", 0.3333, 0.5, 0.1604], ["Ga", 0.5, 0.8333, 0.1604], ["Ga", 0.5, 0.3333, 0.1604], ["Ga", 0.6667, 0.6667, 0.1604], ["Ga", 0.8333, 1.0, 0.1604], ["Ga", 0.6667, 0.1667, 0.1604], ["Ga", 0.8333, 0.5, 0.1604], ["Ga", 0.0, 0.8333, 0.1604], ["Ga", 1.0, 0.3333, 0.1604], ["N", 0.0, 0.5, 0.1735], ["N", 0.1667, 0.8333, 0.1735], ["N", 0.0, 0.0, 0.1735], ["N", 0.1667, 0.3333, 0.1735], ["N", 0.3333, 0.6667, 0.1735], ["N", 0.3333, 0.1667, 0.1735], ["N", 0.5, 0.5, 0.1735], ["N", 0.6667, 0.8333, 0.1735], ["N", 0.5, 0.0, 0.1735], ["N", 0.6667, 0.3333, 0.1735], ["N", 0.8333, 0.6667, 0.1735], ["N", 0.8333, 0.1667, 0.1735], ["Ga", 0.0, 0.5, 0.2138], ["Ga", 0.1667, 0.8333, 0.2138], ["Ga", 0.0, 0.0, 0.2138], ["Ga", 0.1667, 0.3333, 0.2138], ["Ga", 0.3333, 0.6667, 0.2138], ["Ga", 0.3333, 0.1667, 0.2138], ["Ga", 0.5, 0.5, 0.2138], ["Ga", 0.6667, 0.8333, 0.2138], ["Ga", 0.5, 0.0, 0.2138], ["Ga", 0.6667, 0.3333, 0.2138], ["Ga", 0.8333, 0.6667, 0.2138], ["Ga", 0.8333, 0.1667, 0.2138], ["N", 0.1667, 0.6667, 0.227], ["N", 0.3333, 1.0, 0.227], ["N", 0.1667, 0.1667, 0.227], ["N", 0.3333, 0.5, 0.227], ["N", 0.5, 0.8333, 0.227], ["N", 0.5, 0.3333, 0.227], ["N", 0.6667, 0.6667, 0.227], ["N", 0.8333, 1.0, 0.227], ["N", 0.6667, 0.1667, 0.227], ["N", 0.8333, 0.5, 0.227], ["N", 0.0, 0.8333, 0.227], ["N", 1.0, 0.3333, 0.227], ["H", 0.3333, 1.0, 0.248], ["H", 0.1667, 0.1667, 0.248], ["H", 0.3333, 0.5, 0.248], ["H", 0.5, 0.8333, 0.248], ["H", 0.6667, 0.6667, 0.248], ["H", 0.6667, 0.1667, 0.248], ["H", 0.8333, 0.5, 0.248], ["H", 0.0, 0.8333, 0.248], ["H", 1.0, 0.3333, 0.248], ["Sn", 0.6556, 0.1664, 0.9351], ["Si", 0.4661, 0.5023, 0.8801], ["O", 0.833, 0.3727, 0.7234], ["O", 0.3673, 0.0489, 0.6642], ["O", 0.8002, 0.6305, 0.9637], ["O", 0.1944, 0.9016, 0.7077], ["O", 0.2617, 0.9475, 0.9078], ["O", 0.6993, 0.8441, 0.7042], ["O", 0.7239, 0.7694, 0.7618], ["O", 0.5811, 0.4726, 0.8636], ["Sn", 0.7742, 0.5715, 0.8423], ["Sn", 0.0028, 0.3334, 0.9401], ["O", 0.8089, 0.9692, 0.8107], ["Sn", 0.2954, 0.3254, 0.9389], ["O", 0.3399, 0.5412, 0.6648], ["O", 0.3534, 0.2133, 0.7015], ["Sn", 0.1537, 0.982, 0.9362], ["O", 0.1696, 0.8303, 0.9615], ["O", 0.6935, 0.3552, 0.6195], ["O", 0.7213, 0.512, 0.7383], ["O", 0.8648, 0.7754, 0.8568], ["Si", 0.723, 0.368, 0.7467], ["O", 0.2963, 0.1545, 0.9596], ["O", 0.4739, 0.5332, 0.7157], ["O", 0.6471, 0.4006, 0.6821], ["O", 0.333, 0.1937, 0.6126], ["O", 0.7156, 0.2005, 0.8604], ["Sn", 0.5296, 0.1978, 0.6958], ["O", 0.5118, 0.6639, 0.8792], ["O", 0.99, 0.9599, 0.9622], ["O", 0.3601, 0.7741, 0.9063], ["Sn", 0.661, 0.6574, 0.7292], ["O", 0.1823, 0.849, 0.6146], ["O", 0.7377, 0.942, 0.8647], ["O", 0.1526, 0.9282, 0.8197], ["O", 0.671, 0.1701, 0.6672], ["O", 0.8315, 0.702, 0.7044], ["Si", 0.77, 0.3314, 0.8092], ["O", 0.0053, 0.9636, 0.7826], ["O", 0.3339, 0.061, 0.7542], ["O", 0.1042, 0.6675, 0.9088], ["O", 0.5119, 0.0345, 0.9612], ["Sn", 0.5859, 0.2802, 0.8679], ["O", 0.0239, 0.5224, 0.6153], ["O", 0.7106, 0.6331, 0.9146], ["O", 0.711, 0.1643, 0.8053], ["O", 0.9569, 0.0094, 0.6128], ["Sn", 0.6713, 0.0027, 0.6894], ["O", 0.9132, 0.4202, 0.8265], ["O", 0.1819, 0.1573, 0.9131], ["Sn", 0.191, 0.0345, 0.6828], ["O", 0.339, 0.6536, 0.9628], ["O", 0.8436, 0.6813, 0.8088], ["O", 0.3597, 0.9239, 0.7948], ["Sn", 0.9466, 0.8855, 0.8207], ["O", 0.2212, 0.7985, 0.861], ["O", 0.6595, 0.3678, 0.8259], ["O", 0.1938, 0.7052, 0.655], ["O", 0.0139, 0.2812, 0.8597], ["Sn", 0.8855, 0.9147, 0.8845], ["Sn", 0.179, 0.9358, 0.7783], ["Si", 0.1707, 0.7739, 0.7276], ["O", 0.1457, 0.2995, 0.7086], ["O", 0.8627, 0.1498, 0.6997], ["Si", 0.2897, 0.2732, 0.6342], ["O", 0.6758, 0.677, 0.6593], ["O", 0.3502, 0.6659, 0.6161], ["O", 0.7763, 0.3802, 0.7776], ["Sn", 0.8707, 0.5426, 0.7039], ["O", 0.8315, 0.1868, 0.9603], ["O", 0.3213, 0.3994, 0.8638], ["Sn", 0.3446, 0.9495, 0.8354], ["O", 0.447, 0.4258, 0.9104], ["O", 0.0126, 0.0239, 0.7], ["O", 0.1634, 0.3787, 0.9138], ["O", 0.2189, 0.3589, 0.6173], ["O", 0.3217, 0.796, 0.7374], ["O", 0.878, 0.5306, 0.6604], ["O", 0.8103, 0.4773, 0.874], ["Sn", 0.3361, 0.3854, 0.6925], ["Sn", 0.9048, 0.3667, 0.8686], ["O", 0.1805, 0.1795, 0.6577], ["O", 0.7502, 0.8973, 0.9136], ["Sn", 0.1493, 0.2476, 0.879], ["Si", 0.2366, 0.8045, 0.8936], ["Sn", 0.0203, 0.7022, 0.6376], ["O", 0.0098, 0.357, 0.6572], ["O", 0.5038, 0.9145, 0.8474], ["Sn", 0.853, 0.8531, 0.6794], ["O", 0.0369, 0.5079, 0.9606], ["O", 0.5454, 0.552, 0.6147], ["Sn", 0.3631, 0.8938, 0.6426], ["O", 0.8181, 0.1501, 0.6156], ["O", 0.6757, 0.8603, 0.613], ["Sn", 0.8026, 0.7931, 0.9425], ["O", 0.0817, 0.7692, 0.7549], ["O", 0.6621, 0.8097, 0.964], ["O", 0.6795, 0.3363, 0.9602], ["O", 0.8053, 0.9823, 0.6573], ["Sn", 0.2088, 0.6871, 0.9431], ["O", 0.409, 0.135, 0.8528], ["O", 0.5964, 0.0391, 0.904], ["O", 0.5951, 0.29, 0.9104], ["Sn", 0.518, 0.6921, 0.6412], ["Sn", 0.7009, 0.0401, 0.8351], ["Sn", 0.6385, 0.4632, 0.9358], ["Sn", 0.8256, 0.3171, 0.6448], ["Sn", 0.813, 0.9722, 0.7683], ["O", 0.511, 0.8526, 0.6608], ["Sn", 0.1781, 0.5169, 0.6415], ["O", 0.5219, 0.0192, 0.7089], ["O", 0.5769, 0.2323, 0.738], ["O", 0.0731, 0.633, 0.7096], ["Sn", 0.4651, 0.9829, 0.7534], ["O", 0.8421, 0.6543, 0.6164], ["O", 0.143, 0.3086, 0.9646], ["Si", 0.997, 0.1575, 0.7143], ["O", 0.8659, 0.3071, 0.911], ["O", 0.4307, 0.374, 0.6533], ["O", 0.9625, 0.1238, 0.7466], ["O", 0.494, 0.0002, 0.6138], ["Si", 0.8185, 0.0037, 0.6245], ["O", 0.9736, 0.8612, 0.9148], ["O", 0.0198, 0.8591, 0.6602], ["O", 0.644, 0.9861, 0.7572], ["Sn", 0.5638, 0.8571, 0.8916], ["O", 0.0434, 0.0527, 0.8614], ["O", 0.4765, 0.4468, 0.9618], ["Sn", 0.6531, 0.4921, 0.644]]}, "structure_after_r2scan": {"lattice_angstrom": [[9.567, 5.524, 0.0], [-9.567, 5.524, 0.0], [0.0, 0.0, 48.589]], "sites_fractional": [["Ga", 0.0044, 0.506, 0.5771], ["Ga", 0.1714, 0.8405, 0.5771], ["Ga", 0.9974, 0.0026, 0.5769], ["Ga", 0.1734, 0.335, 0.5785], ["Ga", 0.3365, 0.6695, 0.5771], ["Ga", 0.3338, 0.1693, 0.5764], ["Ga", 0.5054, 0.5076, 0.5775], ["Ga", 0.6666, 0.8356, 0.5747], ["Ga", 0.4984, 0.0008, 0.5776], ["Ga", 0.6698, 0.3371, 0.5795], ["Ga", 0.8347, 0.6686, 0.5786], ["Ga", 0.8328, 0.1692, 0.5764], ["N", 0.171, 0.6716, 0.5642], ["N", 0.3349, 0.0049, 0.5635], ["N", 0.165, 0.1681, 0.5639], ["N", 0.3363, 0.5023, 0.5644], ["N", 0.4994, 0.8346, 0.5635], ["N", 0.5052, 0.3391, 0.5654], ["N", 0.6722, 0.6713, 0.5636], ["N", 0.8318, 0.0042, 0.5627], ["N", 0.6669, 0.1711, 0.565], ["N", 0.8352, 0.5014, 0.5647], ["N", 0.0007, 0.8359, 0.565], ["N", 0.0047, 0.3363, 0.5658], ["Ga", 0.1676, 0.6676, 0.524], ["Ga", 0.3335, 0.0005, 0.5238], ["Ga", 0.1662, 0.1669, 0.524], ["Ga", 0.3338, 0.5002, 0.5241], ["Ga", 0.4995, 0.8335, 0.5237], ["Ga", 0.5015, 0.3344, 0.5246], ["Ga", 0.6679, 0.6671, 0.5238], ["Ga", 0.8333, 0.0007, 0.5232], ["Ga", 0.6663, 0.1675, 0.5244], ["Ga", 0.8331, 0.5, 0.5244], ["Ga", 0.9997, 0.8333, 0.5245], ["Ga", 0.0012, 0.3338, 0.5245], ["N", 0.0, 0.5, 0.5108], ["N", 0.1667, 0.8333, 0.5108], ["N", 0.0, 0.0, 0.5108], ["N", 0.1667, 0.3333, 0.5108], ["N", 0.3333, 0.6667, 0.5108], ["N", 0.3333, 0.1667, 0.5108], ["N", 0.5, 0.5, 0.5108], ["N", 0.6667, 0.8333, 0.5108], ["N", 0.5, 0.0, 0.5108], ["N", 0.6667, 0.3333, 0.5108], ["N", 0.8333, 0.6667, 0.5108], ["N", 0.8333, 0.1667, 0.5108], ["Ga", 0.0, 0.5, 0.4705], ["Ga", 0.1667, 0.8333, 0.4705], ["Ga", 0.0, 0.0, 0.4705], ["Ga", 0.1667, 0.3333, 0.4705], ["Ga", 0.3333, 0.6667, 0.4705], ["Ga", 0.3333, 0.1667, 0.4705], ["Ga", 0.5, 0.5, 0.4705], ["Ga", 0.6667, 0.8333, 0.4705], ["Ga", 0.5, 0.0, 0.4705], ["Ga", 0.6667, 0.3333, 0.4705], ["Ga", 0.8333, 0.6667, 0.4705], ["Ga", 0.8333, 0.1667, 0.4705], ["N", 0.1667, 0.6667, 0.4574], ["N", 0.3333, 1.0, 0.4574], ["N", 0.1667, 0.1667, 0.4574], ["N", 0.3333, 0.5, 0.4574], ["N", 0.5, 0.8333, 0.4574], ["N", 0.5, 0.3333, 0.4574], ["N", 0.6667, 0.6667, 0.4574], ["N", 0.8333, 1.0, 0.4574], ["N", 0.6667, 0.1667, 0.4574], ["N", 0.8333, 0.5, 0.4574], ["N", 0.0, 0.8333, 0.4574], ["N", 1.0, 0.3333, 0.4574], ["Ga", 0.1667, 0.6667, 0.4171], ["Ga", 0.3333, 1.0, 0.4171], ["Ga", 0.1667, 0.1667, 0.4171], ["Ga", 0.3333, 0.5, 0.4171], ["Ga", 0.5, 0.8333, 0.4171], ["Ga", 0.5, 0.3333, 0.4171], ["Ga", 0.6667, 0.6667, 0.4171], ["Ga", 0.8333, 1.0, 0.4171], ["Ga", 0.6667, 0.1667, 0.4171], ["Ga", 0.8333, 0.5, 0.4171], ["Ga", 0.0, 0.8333, 0.4171], ["Ga", 1.0, 0.3333, 0.4171], ["N", 0.0, 0.5, 0.4039], ["N", 0.1667, 0.8333, 0.4039], ["N", 0.0, 0.0, 0.4039], ["N", 0.1667, 0.3333, 0.4039], ["N", 0.3333, 0.6667, 0.4039], ["N", 0.3333, 0.1667, 0.4039], ["N", 0.5, 0.5, 0.4039], ["N", 0.6667, 0.8333, 0.4039], ["N", 0.5, 0.0, 0.4039], ["N", 0.6667, 0.3333, 0.4039], ["N", 0.8333, 0.6667, 0.4039], ["N", 0.8333, 0.1667, 0.4039], ["Ga", 0.0, 0.5, 0.3636], ["Ga", 0.1667, 0.8333, 0.3636], ["Ga", 0.0, 0.0, 0.3636], ["Ga", 0.1667, 0.3333, 0.3636], ["Ga", 0.3333, 0.6667, 0.3636], ["Ga", 0.3333, 0.1667, 0.3636], ["Ga", 0.5, 0.5, 0.3636], ["Ga", 0.6667, 0.8333, 0.3636], ["Ga", 0.5, 0.0, 0.3636], ["Ga", 0.6667, 0.3333, 0.3636], ["Ga", 0.8333, 0.6667, 0.3636], ["Ga", 0.8333, 0.1667, 0.3636], ["N", 0.1667, 0.6667, 0.3505], ["N", 0.3333, 1.0, 0.3505], ["N", 0.1667, 0.1667, 0.3505], ["N", 0.3333, 0.5, 0.3505], ["N", 0.5, 0.8333, 0.3505], ["N", 0.5, 0.3333, 0.3505], ["N", 0.6667, 0.6667, 0.3505], ["N", 0.8333, 1.0, 0.3505], ["N", 0.6667, 0.1667, 0.3505], ["N", 0.8333, 0.5, 0.3505], ["N", 0.0, 0.8333, 0.3505], ["N", 1.0, 0.3333, 0.3505], ["H", 0.3333, 1.0, 0.3295], ["H", 0.1667, 0.1667, 0.3295], ["H", 0.3333, 0.5, 0.3295], ["H", 0.5, 0.8333, 0.3295], ["H", 0.6667, 0.6667, 0.3295], ["H", 0.6667, 0.1667, 0.3295], ["H", 0.8333, 0.5, 0.3295], ["H", 0.0, 0.8333, 0.3295], ["H", 1.0, 0.3333, 0.3295], ["Ga", 0.0019, 0.4999, 0.0004], ["Ga", 0.1644, 0.8324, 0.0003], ["Ga", 0.9968, 0.9944, 0.9996], ["Ga", 0.163, 0.3286, 0.0032], ["Ga", 0.3361, 0.6656, 0.0001], ["Ga", 0.3298, 0.1618, 0.9983], ["Ga", 0.4978, 0.4943, 0.9999], ["Ga", 0.6636, 0.8283, 0.0002], ["Ga", 0.5011, 0.0012, 0.998], ["Ga", 0.6661, 0.3296, 0.9991], ["Ga", 0.8277, 0.6587, 0.0007], ["Ga", 0.8293, 0.1631, 0.9999], ["N", 0.1674, 0.6665, 0.013], ["N", 0.332, 0.9985, 0.0124], ["N", 0.1642, 0.1606, 0.0135], ["N", 0.3328, 0.4968, 0.0134], ["N", 0.4994, 0.8344, 0.0129], ["N", 0.4979, 0.3266, 0.0125], ["N", 0.6616, 0.6594, 0.0141], ["N", 0.833, 0.999, 0.0128], ["N", 0.6663, 0.1658, 0.0132], ["N", 0.8333, 0.4947, 0.013], ["N", 0.996, 0.8272, 0.0134], ["N", 0.9964, 0.3311, 0.0135], ["Ga", 0.167, 0.667, 0.0533], ["Ga", 0.3338, 0.0004, 0.0527], ["Ga", 0.1666, 0.1649, 0.0534], ["Ga", 0.3344, 0.5004, 0.0535], ["Ga", 0.5002, 0.8344, 0.0529], ["Ga", 0.4997, 0.332, 0.0528], ["Ga", 0.6658, 0.6657, 0.0535], ["Ga", 0.8335, 0.0001, 0.053], ["Ga", 0.6663, 0.1665, 0.0531], ["Ga", 0.833, 0.499, 0.0532], ["Ga", 0.9995, 0.8325, 0.0533], ["Ga", 0.9986, 0.3329, 0.0536], ["N", 0.0, 0.5, 0.0666], ["N", 0.1667, 0.8333, 0.0666], ["N", 0.0, 0.0, 0.0666], ["N", 0.1667, 0.3333, 0.0666], ["N", 0.3333, 0.6667, 0.0666], ["N", 0.3333, 0.1667, 0.0666], ["N", 0.5, 0.5, 0.0666], ["N", 0.6667, 0.8333, 0.0666], ["N", 0.5, 0.0, 0.0666], ["N", 0.6667, 0.3333, 0.0666], ["N", 0.8333, 0.6667, 0.0666], ["N", 0.8333, 0.1667, 0.0666], ["Ga", 0.0, 0.5, 0.1069], ["Ga", 0.1667, 0.8333, 0.1069], ["Ga", 0.0, 0.0, 0.1069], ["Ga", 0.1667, 0.3333, 0.1069], ["Ga", 0.3333, 0.6667, 0.1069], ["Ga", 0.3333, 0.1667, 0.1069], ["Ga", 0.5, 0.5, 0.1069], ["Ga", 0.6667, 0.8333, 0.1069], ["Ga", 0.5, 0.0, 0.1069], ["Ga", 0.6667, 0.3333, 0.1069], ["Ga", 0.8333, 0.6667, 0.1069], ["Ga", 0.8333, 0.1667, 0.1069], ["N", 0.1667, 0.6667, 0.1201], ["N", 0.3333, 1.0, 0.1201], ["N", 0.1667, 0.1667, 0.1201], ["N", 0.3333, 0.5, 0.1201], ["N", 0.5, 0.8333, 0.1201], ["N", 0.5, 0.3333, 0.1201], ["N", 0.6667, 0.6667, 0.1201], ["N", 0.8333, 1.0, 0.1201], ["N", 0.6667, 0.1667, 0.1201], ["N", 0.8333, 0.5, 0.1201], ["N", 0.0, 0.8333, 0.1201], ["N", 1.0, 0.3333, 0.1201], ["Ga", 0.1667, 0.6667, 0.1604], ["Ga", 0.3333, 1.0, 0.1604], ["Ga", 0.1667, 0.1667, 0.1604], ["Ga", 0.3333, 0.5, 0.1604], ["Ga", 0.5, 0.8333, 0.1604], ["Ga", 0.5, 0.3333, 0.1604], ["Ga", 0.6667, 0.6667, 0.1604], ["Ga", 0.8333, 1.0, 0.1604], ["Ga", 0.6667, 0.1667, 0.1604], ["Ga", 0.8333, 0.5, 0.1604], ["Ga", 0.0, 0.8333, 0.1604], ["Ga", 1.0, 0.3333, 0.1604], ["N", 0.0, 0.5, 0.1735], ["N", 0.1667, 0.8333, 0.1735], ["N", 0.0, 0.0, 0.1735], ["N", 0.1667, 0.3333, 0.1735], ["N", 0.3333, 0.6667, 0.1735], ["N", 0.3333, 0.1667, 0.1735], ["N", 0.5, 0.5, 0.1735], ["N", 0.6667, 0.8333, 0.1735], ["N", 0.5, 0.0, 0.1735], ["N", 0.6667, 0.3333, 0.1735], ["N", 0.8333, 0.6667, 0.1735], ["N", 0.8333, 0.1667, 0.1735], ["Ga", 0.0, 0.5, 0.2138], ["Ga", 0.1667, 0.8333, 0.2138], ["Ga", 0.0, 0.0, 0.2138], ["Ga", 0.1667, 0.3333, 0.2138], ["Ga", 0.3333, 0.6667, 0.2138], ["Ga", 0.3333, 0.1667, 0.2138], ["Ga", 0.5, 0.5, 0.2138], ["Ga", 0.6667, 0.8333, 0.2138], ["Ga", 0.5, 0.0, 0.2138], ["Ga", 0.6667, 0.3333, 0.2138], ["Ga", 0.8333, 0.6667, 0.2138], ["Ga", 0.8333, 0.1667, 0.2138], ["N", 0.1667, 0.6667, 0.227], ["N", 0.3333, 1.0, 0.227], ["N", 0.1667, 0.1667, 0.227], ["N", 0.3333, 0.5, 0.227], ["N", 0.5, 0.8333, 0.227], ["N", 0.5, 0.3333, 0.227], ["N", 0.6667, 0.6667, 0.227], ["N", 0.8333, 1.0, 0.227], ["N", 0.6667, 0.1667, 0.227], ["N", 0.8333, 0.5, 0.227], ["N", 0.0, 0.8333, 0.227], ["N", 1.0, 0.3333, 0.227], ["H", 0.3333, 1.0, 0.248], ["H", 0.1667, 0.1667, 0.248], ["H", 0.3333, 0.5, 0.248], ["H", 0.5, 0.8333, 0.248], ["H", 0.6667, 0.6667, 0.248], ["H", 0.6667, 0.1667, 0.248], ["H", 0.8333, 0.5, 0.248], ["H", 0.0, 0.8333, 0.248], ["H", 1.0, 0.3333, 0.248], ["Sn", 0.6501, 0.1658, 0.9353], ["Si", 0.4569, 0.4983, 0.8804], ["O", 0.8132, 0.3637, 0.7248], ["O", 0.3571, 0.0438, 0.6642], ["O", 0.7968, 0.6301, 0.9636], ["O", 0.1727, 0.8831, 0.7054], ["O", 0.2555, 0.9447, 0.9077], ["O", 0.6902, 0.8408, 0.7044], ["O", 0.6874, 0.7621, 0.7612], ["O", 0.5691, 0.4645, 0.8643], ["Sn", 0.7649, 0.5569, 0.8432], ["Sn", 0.9962, 0.3342, 0.9416], ["O", 0.7834, 0.953, 0.8097], ["Sn", 0.2901, 0.3248, 0.9397], ["O", 0.3316, 0.5349, 0.6644], ["O", 0.344, 0.2075, 0.7015], ["Sn", 0.1494, 0.9846, 0.9355], ["O", 0.1663, 0.8319, 0.9614], ["O", 0.6888, 0.3521, 0.6194], ["O", 0.6987, 0.5019, 0.7386], ["O", 0.8601, 0.7729, 0.8551], ["Si", 0.701, 0.3593, 0.7475], ["O", 0.2923, 0.1543, 0.9599], ["O", 0.4604, 0.5251, 0.7146], ["O", 0.6402, 0.3958, 0.6821], ["O", 0.3197, 0.1828, 0.613], ["O", 0.7051, 0.2019, 0.8617], ["Sn", 0.5202, 0.1928, 0.6951], ["O", 0.5036, 0.6603, 0.8802], ["O", 0.9877, 0.9592, 0.9621], ["O", 0.3531, 0.772, 0.9058], ["Sn", 0.6455, 0.6495, 0.7289], ["O", 0.1764, 0.844, 0.615], ["O", 0.7187, 0.9325, 0.8643], ["O", 0.1202, 0.9127, 0.8179], ["O", 0.663, 0.1663, 0.6667], ["O", 0.8207, 0.6953, 0.7052], ["Si", 0.7583, 0.335, 0.8104], ["O", 0.9724, 0.9416, 0.7792], ["O", 0.3039, 0.0543, 0.7515], ["O", 0.0978, 0.6642, 0.9086], ["O", 0.5099, 0.0319, 0.9614], ["Sn", 0.5603, 0.265, 0.8682], ["O", 0.0187, 0.5193, 0.6153], ["O", 0.7044, 0.6322, 0.9147], ["O", 0.7475, 0.184, 0.8076], ["O", 0.9546, 0.0079, 0.6131], ["Sn", 0.6616, 0.9974, 0.6885], ["O", 0.8897, 0.4518, 0.829], ["O", 0.1749, 0.1611, 0.914], ["Sn", 0.1812, 0.03, 0.683], ["O", 0.334, 0.6557, 0.9626], ["O", 0.7939, 0.653, 0.8081], ["O", 0.3406, 0.9314, 0.7932], ["Sn", 0.9074, 0.8563, 0.8163], ["O", 0.2078, 0.794, 0.8605], ["O", 0.6323, 0.3464, 0.8271], ["O", 0.1863, 0.6999, 0.6555], ["O", 0.0167, 0.3142, 0.8605], ["Sn", 0.8769, 0.9104, 0.8831], ["Sn", 0.155, 0.9294, 0.7766], ["Si", 0.1543, 0.7637, 0.7271], ["O", 0.135, 0.2935, 0.7097], ["O", 0.852, 0.1463, 0.6989], ["Si", 0.284, 0.2702, 0.6341], ["O", 0.668, 0.6717, 0.6597], ["O", 0.3445, 0.663, 0.616], ["O", 0.75, 0.3737, 0.7787], ["Sn", 0.8571, 0.5332, 0.7044], ["O", 0.8273, 0.1858, 0.9613], ["O", 0.311, 0.3964, 0.8648], ["Sn", 0.3207, 0.9441, 0.834], ["O", 0.4398, 0.4253, 0.9111], ["O", 0.0029, 0.0195, 0.7005], ["O", 0.155, 0.3833, 0.9152], ["O", 0.2136, 0.3556, 0.6172], ["O", 0.3072, 0.7944, 0.7375], ["O", 0.8702, 0.5267, 0.6607], ["O", 0.8014, 0.4849, 0.878], ["Sn", 0.3213, 0.376, 0.6919], ["Sn", 0.8895, 0.3724, 0.8717], ["O", 0.1773, 0.1841, 0.6589], ["O", 0.7471, 0.8958, 0.9134], ["Sn", 0.1348, 0.2567, 0.8805], ["Si", 0.2289, 0.8016, 0.893], ["Sn", 0.0135, 0.699, 0.6381], ["O", 0.0041, 0.355, 0.6575], ["O", 0.4879, 0.923, 0.8436], ["Sn", 0.8444, 0.8476, 0.68], ["O", 0.0329, 0.5097, 0.9613], ["O", 0.5403, 0.5489, 0.6147], ["Sn", 0.3549, 0.8892, 0.6426], ["O", 0.8151, 0.1474, 0.6159], ["O", 0.6727, 0.8568, 0.6131], ["Sn", 0.8022, 0.7925, 0.9421], ["O", 0.0623, 0.7592, 0.754], ["O", 0.6635, 0.8114, 0.9639], ["O", 0.6729, 0.3353, 0.9601], ["O", 0.7989, 0.9769, 0.6573], ["Sn", 0.2024, 0.6876, 0.9429], ["O", 0.3805, 0.1228, 0.8538], ["O", 0.5901, 0.034, 0.9048], ["O", 0.5801, 0.2818, 0.9106], ["Sn", 0.5115, 0.6873, 0.641], ["Sn", 0.6873, 0.0377, 0.8354], ["Sn", 0.6316, 0.4612, 0.9355], ["Sn", 0.8198, 0.3122, 0.6447], ["Sn", 0.7863, 0.9667, 0.7675], ["O", 0.503, 0.8468, 0.6607], ["Sn", 0.1715, 0.514, 0.6412], ["O", 0.5123, 0.0145, 0.7082], ["O", 0.5565, 0.2209, 0.7384], ["O", 0.0581, 0.617, 0.7105], ["Sn", 0.4441, 0.9849, 0.7525], ["O", 0.8366, 0.6506, 0.6166], ["O", 0.1395, 0.3102, 0.9654], ["Si", 0.984, 0.1527, 0.7144], ["O", 0.8542, 0.3047, 0.9131], ["O", 0.4266, 0.369, 0.6529], ["O", 0.9408, 0.1169, 0.7464], ["O", 0.4889, 0.995, 0.6142], ["Si", 0.8151, 0.0002, 0.6246], ["O", 0.9691, 0.8628, 0.9139], ["O", 0.01, 0.857, 0.6597], ["O", 0.6242, 0.9952, 0.7603], ["Sn", 0.5594, 0.8511, 0.8941], ["O", 0.0265, 0.0689, 0.8635], ["O", 0.4726, 0.4466, 0.9622], ["Sn", 0.6473, 0.4885, 0.6439]]}, "definitions": "The barrier for holes is the channel's valence edge less the insulator's, and that for electrons is the insulator's conduction edge less the channel's. By our own rule, the glass's valence edge passes over one filled level for every 20 anions, which in oxides usually puts it 0.2 to 0.7 eV under the highest, and with nitrogen can put it further. Its conduction edge passes over up to as many empty levels that are spread over fewer than ten atoms.", "run_times": ["r²SCAN and HSE06 on the channel's crystal (4 atoms): 11 s on 16 vCPUs (Intel Xeon).", "melt, quench and vibrations of the glass with PET-MAD, 6 runs (105 atoms): 2,353 to 2,868 s each on 4 vCPUs (AMD EPYC).", "r²SCAN relaxation of the glass in the DFT code, 6 runs (105 atoms): 140 to 431 s each on 16 vCPUs (AMD EPYC, Intel Xeon).", "levels of the glass in the DFT code, once with HSE06 and twice with dielectric-dependent PBE0, 6 runs (105 atoms): 284 to 977 s each on 16 vCPUs (AMD EPYC, Intel Xeon).", "melt and quench of the insulator on the channel with PET-MAD, 10 runs (297 atoms): 939 to 1,932 s each on 16 vCPUs (AMD EPYC).", "r²SCAN relaxation of the stack in the DFT code, 10 runs (387 atoms): 397 to 1,516 s each on 16 vCPUs (Intel Xeon)."]}